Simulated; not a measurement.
{"fragment": "SiH4", "formula": "SiH4", "covered_by": "O*, 12 in the cell, or 8.9 a nm²", "face": "Ru(10-15)", "about": "Part of a network of reactions for the thermal atomic layer deposition of Ru on itself. The slab was cut from the crystal at rev-vdW-DF2's lattice (a = 2.711, c = 4.276 Å), and is 7.2 Å thick, with its lowest 50% of atoms held. It has narrow (0001) terraces, between steps of both close-packed sorts. In rev-vdW-DF2's tests of this slab with Cl, CO and an adatom, a finer k-mesh than the energies' moved an energy of adsorption by up to 0.01 eV (0.6%), a wider cell (where the site was the same) by 0.01 eV (0.6%), and more held layers by 0.13 eV (7.0%), where the percentages are of those energies' mean size.", "method": "Plane-wave PAW DFT in our DFT code. rev-vdW-DF2 made the structures and vibrations, from starts that learned potentials proposed, and r²SCAN+rVV10, optB88-vdW and RPBE are single points on those structures. optB88-vdW is close kin to rev-vdW-DF2, so their agreement shows little. RPBE has no dispersion, so it binds large fragments too weakly, to the slab and to each other. A star marks what is adsorbed. Energies are electronic, with no zero-point energy unless they say so. PET-MAD ran with D3 dispersion. The slab is Ru80, with its lowest 40 atoms held, in a cell of 1.35 nm² by 25 Å, with a dipole correction. Its k-mesh is 2×2 shifted for structures and 3×3 for energies, which are extrapolated from a Gaussian smearing of 0.2 eV. Each energy had a search for lower electronic states. rev-vdW-DF2's also tested for a magnet, and the other methods have spin only where it found one. In a bond or a structure the slab's atoms are marked (s) and the layer's (l), and z is from the slab's highest atom under the layer alone. Atoms count as bonded within 1.22 times the sum of their covalent radii plus 0.1 Å, and hollows of different stacking aren't told apart. Wavenumbers are with the slab held still, so by the reduced mass the stretch of a bond to one of its atoms is too low, by up to about half where that atom is much the lighter. The layer is held still too, so the stretch of a heavy atom's bond to one of its light atoms can be several times too low. The layer's copies are spectators, and whatever the equation names is added to them. Every structure has that same count, which stay whole on the slab but are arranged anew, and its energy is taken against the layer alone, as its own search arranged it, which needn't be the lowest way. What is added can squeeze the spectators into the rest of a small cell, which can cost more than on a wide face at this coverage. Only a metal atom that is added, bare or in a complex, may bond to spectators, and not if one of its ligands is their like. Any other bond to one counts as another species, and so as another step. Whether such a layer would form, or last at a process's temperature, isn't tested here.", "the_layer_alone_in_rev-vdW-DF2": {"copies_by_their_bonds": {"O to 3 Ru": 8, "O to 2 Ru": 4}}, "known_errors": ["Against 9 binding energies of H, O and small molecules on Ru, Rh and Ir, derived from measurements, the mean absolute error was 0.33 eV (29% of the mean size) in rev-vdW-DF2, 0.49 (43%) in r²SCAN+rVV10, 0.33 (29%) in optB88-vdW and 0.29 (25%) in RPBE. In rev-vdW-DF2, all of them were too strong. RPBE's error is mostly that of NH₃ and two alkanes, which it binds too weakly or not at all. In rev-vdW-DF2, 7 differences between them of over 0.2 eV (0.61 on average) were 25% off, and 100% had the right sign. So rev-vdW-DF2 missed our pass mark (0.2 eV and 25%, with differences under 50% off and 85% right in sign). Trends between faces are barely tested. No measured case had a halogen, a precursor or a large ligand, or was on Mo or a compound.", "That check is of clean faces. Among spectators only two values were checked, water's binding among O on Ru and CO's barrier to burning among O on Rh (with 0.44 of a layer, against the measured 0.5), and the mean absolute error was 0.18 eV (20% of the mean size) in rev-vdW-DF2, 0.33 (37%) in r²SCAN+rVV10, 0.18 (21%) in optB88-vdW and 0.27 (30%) in RPBE. These are too few for a pass.", "A lower arrangement may exist. A fragment that is no step's reactant has seldom had such a start.", "Of 161 random states and tops on covered faces, a search twice as long from another seed found one lower by over 0.1 eV for 29 (18%), by 1.12 eV at most, and only a higher one for 25. It found one for 1 of the 2 that had none.", "In 14 random cases with no spin in the narrower cells, VASP's r²SCAN+rVV10 gave the saddles' heights over their two ends within 0.008 eV of this program's on average (1.0% of their mean size), and 0.04 eV at worst."], "search": "The learned potential PET-MAD relaxed 56 starts, and then 32 changes to the lowest. The starts brought the free molecule down onto the layer or into a hole in it, or took its poses from the clean face, so a lower form may lie behind a barrier. Some were set aside, as it broke up (6 starts). Another learned potential relaxed the lowest again. DFT relaxed 7 of the proposed structures.", "reaction": "SiH4(g) → SiH4*", "its_energy_eV": {"covered": {"rev-vdW-DF2": -1.26, "r²SCAN+rVV10": -1.52, "optB88-vdW": -1.07, "RPBE": -0.45, "range": "1.07 eV, 100% of their mean size (0.45 eV without RPBE)", "signs": "agree"}}, "entrance": "PET-MAD pressed the molecule through the layer onto the slab and lifted it off in several ways, and DFT relaxed only the highest point of the lowest one or two, with the height of its centre held and springs that keep its bonds from stretching far, which can raise it. A point whose layer then moved by over 0.8 Å is passed over, so the easiest way in may be lower. It lay 3.1 Å from the slab, and at -0.21 eV against the free molecule in rev-vdW-DF2. So no clear barrier over the gas was seen, but the potential may hide one further in.", "in_rev-vdW-DF2": {"bonded": "Si to 3 Ru; H to 1 Ru (×3)", "bonds_to_the_slab_Å": {"Si1–Ru(s)": [2.38, 2.42, 2.87], "H3–Ru(s)": [1.93], "H4–Ru(s)": [1.69], "H5–Ru(s)": [1.68]}, "own_bonds_Å": {"Si1–H2": 1.49, "Si1–H3": 1.59, "Si1–H4": 1.8, "Si1–H5": 1.8}, "bader_charge_e": 0.18, "bader_charges_e": {"Si1": 1.88, "H2": -0.57, "H3": -0.54, "H4": -0.3, "H5": -0.28}, "work_function_eV": {"the_layer_alone": 6.38, "with_it": 6.25}, "wavenumbers_cm-1": "98 175 305 360 428 480 528 593 805 859 1006 1569 1683 1743 2136", "to_the_nearest_spectators_Å": ["H3–O(l) 2.44", "H5–O(l) 2.65", "H3–O(l) 2.65"], "structure_Å": "Si1 0.00 0.00 0.77; H2 -0.46 0.00 2.19; H3 1.56 -0.05 1.10; H4 -0.38 1.74 0.54; H5 -0.21 -1.78 0.56; Ru(s) 1.28 0.21 -1.79; Ru(s) -1.00 1.33 -0.99; Ru(s) -0.78 -1.40 -0.98; Ru(s) 2.90 -0.90 0.00; O(l) 3.93 0.52 1.08; O(l) -1.42 -4.13 0.70; O(l) 2.92 -2.32 1.33"}, "notes": ["On the clean face it relaxed to SiH3* + H*."], "doubts": ["Some of these results are doubtful; see the notes after them."], "notes_on_the_results": {"doubts": ["On PET-MAD 6 of 56 starts of SiH4* broke up, so it may split where it reaches the slab, as most of those starts put it in a ready hole in the layer. Its state is only the lowest that stayed whole."]}, "run_times": ["a search for a fragment's layers with the learned potential PET-MAD (112 atoms): 3,385 s on 16 vCPUs (AMD EPYC).", "anneals by molecular dynamics, and relaxations with a learned potential, and not DFT (92 atoms): 122 s on one shared H100.", "relaxations with a learned potential, and not DFT, 2 runs (92 to 97 atoms): 2 s each on one shared H100.", "rev-vdW-DF2 relaxation of a slab in our DFT code, 12 runs (92 to 97 atoms): 61 to 799 s each on 16 vCPUs (AMD EPYC, Intel Xeon).", "rev-vdW-DF2 single point on a slab in our DFT code, with a search for lower electronic states, 6 runs (92 to 97 atoms): 26 to 1,300 s each on 16 vCPUs (AMD EPYC, Intel Xeon).", "a search for a fragment's poses with the learned potential PET-MAD (85 atoms): 341 s on 16 vCPUs (AMD EPYC).", "a search for a fragment's poses among spectators with the learned potential PET-MAD (97 atoms): 523 s on 16 vCPUs (AMD EPYC).", "r²SCAN+rVV10 single point on a slab in our DFT code, with a search for lower electronic states, 3 runs (92 to 97 atoms): 330 to 467 s each on 16 vCPUs (AMD EPYC, Intel Xeon).", "optB88-vdW single point on a slab in our DFT code, with a search for lower electronic states, 3 runs (92 to 97 atoms): 65 to 192 s each on 16 vCPUs (AMD EPYC, Intel Xeon).", "RPBE single point on a slab in our DFT code, with a search for lower electronic states, 3 runs (92 to 97 atoms): 113 to 183 s each on 16 vCPUs (Intel Xeon).", "rev-vdW-DF2 force constants of an adsorbate by finite differences in our DFT code (97 atoms): 1,837 s on 16 vCPUs (Intel Xeon).", "rev-vdW-DF2 relaxation with a molecule's height held in our DFT code, with the learned potential PET-MAD choosing the steps, 2 runs (97 atoms): 188 to 269 s each on 16 vCPUs (Intel Xeon)."]}